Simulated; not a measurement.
{"formula": "Si2SeS3", "space_group": "Cm", "property": "point defect", "of": {"defect": "Al on Si's site"}, "method": {"name": "DD-RSH-CAM supercell at one k-point, with the atoms held where r²SCAN+rVV10 left them after a search in PBEsol, and corrected for its size", "program": "VASP 6.6.1, with our DFT code for the band gap and the permittivities, and pydefect 0.10.1 for the correction", "known_error": "Four deep acceptors' levels were 0.4 to 1.2 eV deeper than measured."}, "notes": ["Charges from +1 to −1 were calculated, in a supercell of 48 atoms whose images lie 11.2 Å apart. There, at one mean-value k-point, away from Γ, VASP relaxed eight defect structures with PBEsol, and then, with r²SCAN+rVV10, the best at each charge that the defect held. A relaxation stops, often at its first step in the second functional, once it is predicted to gain under 4 meV more in the first or 8 meV in the second, and that gain is counted. One that runs out of steps may have up to 50 meV left. The size correction (after Kumagai and Oba) uses a static permittivity of 3.7 to 8.0 by axis.", "Only the nearest neighbours are listed, so longer bonds may be left out.", "The remaining notes are on the crystal's structure and ground state.", "The gap in r²SCAN+rVV10 is typically 20 to 30% too narrow, by our tests."], "structure": {"cell": {"a": 11.173, "b": 5.597, "c": 5.618, "beta": 119.97}, "sites": [["Si", "4b", 0, 0.2472, 0], ["Se", "2a", 0.3722, 0, 0.6461], ["S", "2a", 0.1181, 0, 0.9115], ["S", "2a", 0.6164, 0, 0.3186], ["S", "2a", 0.8865, 0, 0.1012]], "relaxed_in": "r²SCAN+rVV10", "starting_structure": "a calculated one from the Open Quantum Materials Database"}, "values": {"host_band_gap_eV": 4.46, "stable_charges": [0, -1], "further_charges_may_be_stable": true, "transition_levels": [{"charges": "0/-1", "above_valence_band_eV": 1.23, "below_conduction_band_eV": 3.23}]}, "ground_state": {"method": "r²SCAN+rVV10", "program": "our DFT code", "energy_above_hull_meV_per_atom": 13, "magnetic_order": "none"}, "notes_on_the_results": {"notes": ["VASP then ran DD-RSH-CAM on three of the defect's structures and on the perfect cell, with the atoms held. Those are the states that were stable in r²SCAN or might become so, and the hybrid hasn't tested any other charge. The valence-band top is the perfect cell's highest level, moved by r²SCAN's step from its k-point to the true top, and the gap of 4.5 eV is DD-RSH-CAM's by our DFT code. DD-RSH-CAM's share of exact exchange falls from 100% at short range to 24% at long range, which is the inverse of the crystal's electronic permittivity, and is half way between at 0.4 Å.", "As the Fermi level rises through the gap, the defect's charge goes from 0 to −1. (0/−1) lies 1.23 eV above the valence-band top and 3.23 eV below the conduction-band bottom. No positive state was found to be stable in the gap (but no starting structure put a second hole into the first one's distortion).", "Counting from the valence-band top, the study from r²SCAN+rVV10's energies, in HSE06's gap of 3.5 eV, has (0/−1) at 1.24 eV. That puts (0/−1) 2.25 eV below HSE06's conduction-band bottom. That study's energy at a charge of 0 isn't plain r²SCAN's, whose self-interaction tends to spread a carrier. The trapped hole's energy is taken from its orbital, as calculated in the same structure without that carrier.", "At a charge of −1, it has 3 S at 2.25 Å and 1 Se at 2.38 Å, where Si had 3 S at 2.14 Å and 1 Se at 2.27 Å. At a charge of 0, with one unpaired electron and 71% of the atoms' spin on one Se, it has 3 S at 2.23 Å and 1 Se at 2.45 Å, where Si had 3 S at 2.14 Å and 1 Se at 2.27 Å.", "With self-interaction taken out, the study in r²SCAN traps a hole 1.24 eV from the valence-band top, at a charge of 0. Methods can differ by half an eV or more on such a carrier, even on one structure."]}, "run_times": {"this_property": ["Our DFT code, r²SCAN DFPT permittivity and Born charges with their ground state (6 atoms, 4×4×4 k-mesh, further k-points of its own for the field's response): 12 s on 16 vCPUs (AMD EPYC).", "Our DFT code, RPA@r²SCAN dielectric matrix at one q-point with its ground state (6 atoms, 4 k-points, 635 empty bands, 150 eV screening cutoff): 9 s on 16 vCPUs (AMD EPYC).", "Our DFT code, DD-RSH-CAM single point (6 atoms, 4×4×4 k-mesh): 35 s on 16 vCPUs (AMD EPYC).", "Our DFT code, DD-RSH-CAM's screened stand-in single point with band energies (6 atoms, 4×4×4 k-mesh, bands at 2 k-points): 52 s on 16 vCPUs (AMD EPYC).", "Our DFT code, r²SCAN single point, 2 runs (6 atoms): 8 s (4×4×4 k-mesh) and 14 s (245 k-points) on 4 vCPUs (AMD EPYC).", "Our DFT code, r²SCAN single point with band energies, 4 runs (6 atoms): from 8 s (4×4×4 k-mesh, bands at 10 k-points) to 18 s (4×4×4 k-mesh, bands at 132 k-points) on 4 vCPUs (AMD EPYC), summing to 46 s.", "Our DFT code, HSE06 single point with band energies (6 atoms, 4×4×4 k-mesh, bands at 2 k-points): 34 s on 16 vCPUs (AMD EPYC).", "Our DFT code, r²SCAN DFPT Γ-point phonons, permittivity and Born charges with their ground state (6 atoms, 4×4×4 k-mesh, further k-points of its own for the field's response): 16 s on 16 vCPUs (AMD EPYC).", "pydefect, finite-size charge corrections, 15 runs: 2 to 4 s each on 4 vCPUs, summing to 42 s.", "Its runs, timed or not, include those on the perfect crystal, and the semilocal search for the defect's structures."]}}